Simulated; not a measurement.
{"formula": "KAlSiO4", "space_group": "P31c", "property": "electronic permittivity and Born charges", "method": {"name": "HSE06 perturbation theory, with the ions held, on the structure from r²SCAN", "program": "dft", "known_error": "In our tests of HSE06 on 19 crystals without moments, the electronic permittivity was typically 2% from the measured one, and at worst 35% too low."}, "notes": ["The indices and the reflectance, at normal incidence, hold well below the gap and above the vibrations, and the polarisability is by Clausius and Mossotti's relation. A single permittivity is a mean over directions, and the single index and the reflectance follow from the mean electronic permittivity. The principal indices are listed lowest first, and the birefringence is their spread.", "Tensors have x along a and y in the plane of a and b, and a Born tensor is that of the atom at its site's listed position, with a row for each direction of the field. An element's sites are numbered in the structure's order.", "The structure's stability wasn't tested in HSE06.", "The remaining notes are on the crystal's structure and ground state.", "The gap in r²SCAN is typically 20 to 30% too narrow, by our tests."], "structure": {"cell": {"a": 5.147, "c": 8.774}, "sites": [["K", "2a", 0, 0, 0], ["Al", "2b", "1/3", "2/3", 0.1929], ["Si", "2b", "1/3", "2/3", 0.8107], ["O", "2b", "1/3", "2/3", 0.9951], ["O", "6c", 0.0149, 0.3909, 0.7526]], "relaxed_in": "r²SCAN", "starting_structure": "a measured one from the Crystallography Open Database"}, "values": {"electronic_permittivity": 2.31, "refractive_index": 1.52, "principal_refractive_indices": [1.519, 1.522, 1.522], "birefringence": 0.003, "reflectance_below_the_gap": 0.043, "electronic_polarisability_Å3_per_formula_unit": 7.32, "electronic_permittivity_tensor": [[2.32, 0, 0], [0, 2.32, 0], [0, 0, 2.31]], "born_charges_e": [{"site": "K", "mean": 1.18, "tensor": [[1.16, -0.01, 0], [0.01, 1.16, 0], [0, 0, 1.23]]}, {"site": "Al", "mean": 2.69, "tensor": [[2.69, 0.18, 0], [-0.18, 2.69, 0], [0, 0, 2.7]]}, {"site": "Si", "mean": 3.08, "tensor": [[3.08, 0.16, 0], [-0.16, 3.08, 0], [0, 0, 3.09]]}, {"site": "O1", "mean": -1.79, "tensor": [[-1.26, -0.04, 0], [0.04, -1.26, 0], [0, 0, -2.85]]}, {"site": "O2", "mean": -1.72, "tensor": [[-2.06, -0.49, -0.35], [-0.5, -1.72, -0.24], [-0.4, -0.27, -1.39]]}]}, "measured": ["Measured on KAlSiO4 (kalsilite, P63): refractive index 1.541 (at 589 nm).", "Measured on KAlSiO4 (amorphous): refractive index 1.508 (at 589 nm).", "Measured on KAlSiO4 (kalsilite, P63): refractive index 1.54 (at 589 nm, anisotropic crystal).", "Measured on KAlSiO4 (kalsilite, P63): size of the birefringence 0.005 (at 589 nm).", "Measured on KAlSiO4 (kaliophilite): size of the birefringence 0.005 (single crystal, at 589 nm)."], "ground_state": {"method": "r²SCAN", "program": "dft", "energy_above_hull_meV_per_atom": 0, "magnetic_order": "none"}, "run_times": {"this_property": ["HSE06 single point (14 atoms, 18 k-points): 9 s on 16 vCPUs (AMD EPYC).", "HSE06 DFPT permittivity and Born charges with their ground state (14 atoms, 18 k-points, further k-points of its own for the field's response): 30 s on 16 vCPUs (AMD EPYC).", "Together these used 10 vCPU-minutes."]}}